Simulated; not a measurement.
{"material": "amorphous SiO₂/largely crystalline HfO₂ with an oxide layer of 75% Ce and 25% V", "family": "dipole layers between amorphous silica and largely crystalline hafnia", "design": {"dopant": "V", "codopant": "Ce", "share": 75}, "added_cations_1e14_per_cm2": {"Ce": 5.44, "V": 1.81}, "method": "Learned potentials made this structure. NEP89 quenched the two films, and PET-MAD relaxed them, and then, with every mass set to 25 u, melted the middle of the stack at 5000 K, held it at 3200 K for 4.5 ps, cooled it to 1400 K in 9 ps and then to 100 K, and relaxed it. r²SCAN at 500 eV (PAW, Γ point, dipole correction) then relaxed it for up to 12 steps, towards 0.12 eV/Å. Atoms tagged 0 stayed where the potentials put them, and those tagged 2 moved as one body. The undoped stacks' and crystalline oxides' values were calculated beforehand in the DFT code, with the same PAW files. A threshold shift is the vacuum step of a blank, which is the same stack with a layer of HfO₂, less this stack's.", "check_against_measurements": "This method missed its check: for six elements, differences between mean shifts were 0.32 V off, where 0.25 was allowed and predicting no change gives 0.44. That supports a large change's direction, and not its size. The other quantities are unchecked. No measured shift was compared for Ce. No measured shift was compared for V.", "limits": "There is no silicon channel, gate metal or fixed charge, and the layer was put at the interface by hand. The potentials have no explicit long-range electrostatics. PET-MAD's energies favour large dipoles more than r²SCAN's do, so it probably exaggerates differences between layers. The slab's free faces can set its gap. The melt's height is fixed by an assumed volume for each oxide, which the added thickness mostly repeats.", "note": "This is one small glass. Its step scatters from glass to glass by 0.6 to 1.2 V, depending on the layer, so only the mean of many is a prediction. A state's shares are as the DFT code divides it among the atoms, and another division would give other shares.", "zero_of_the_shifts": "The blank only adds HfO₂ to HfO₂, which should shift nothing, yet its vacuum step lies 0.26 ± 0.05 V from that of the stack with no layer, for an unknown cause. So the zero of these shifts is unsure by about that much, and those from the blank were mostly more negative than the measured ones.", "threshold_shift_of_all_cells_V": {"mean": -0.461, "standard_error": 0.061, "cells": 122, "mean_from_the_stack_with_no_layer": -0.198}, "r2SCAN": {"vacuum_step_hafnia_less_silica_eV": 0.466, "slab_gap_eV": 0.759, "highest_filled_state_shares": {"Si": 0.01, "O": 0.93, "Hf": 0.05, "Ce": 0.01, "V": 0.0}, "lowest_empty_state_shares": {"Si": 0.0, "O": 0.04, "Hf": 0.0, "Ce": 0.96, "V": 0.0}, "threshold_shift_V": -1.087, "largest_force_left_eV_per_angstrom": 0.07, "dopants": {"Ce": {"effective_coordination_number": 4.86, "oxygen_bond_angstrom": 2.214, "share_of_its_oxygens_on_Si": 0.58, "share_of_its_oxygens_on_Hf": 0.17}, "V": {"effective_coordination_number": 3.78, "oxygen_bond_angstrom": 1.723, "share_of_its_oxygens_on_Si": 0.44, "share_of_its_oxygens_on_Hf": 0.22}}, "Si_O_Si_bridges": 37, "oxygens_on_one_Si": 22, "O_O_bonds": 0}, "structure_from_the_learned_potentials": {"cell_angstrom": [10.5, 10.5, 30.0], "elements": "Si O O Si Si O O O O Si O O O Si O Si O Si O O O O Si O Si Si Si Si O O Si O O O Si Si Si Si O O O O Si O O O Si O O O O O O O O Si O O O O O O O O O Si O Si O Si O Si O O O Hf O O Hf O Hf Hf Hf O O Hf Hf O Hf O O O Hf O Hf O O O O O Hf Hf O O Hf O Hf O O O O O O Hf Hf O O Hf O O O O O Hf O Hf O O O Hf O Hf O O O Hf Hf O O Hf O O O O Ce O O O O V Ce O O O O O O O O Ce O V O O Ce O Ce Ce O", "tags": "0111101011101010110111000111001100110100100001010011111111011110001000012122112121212112222112111121222122111121111221221211222222122112121121211111111111111111111111111", "positions_angstrom": [[6.169, 8.598, 8.606], [2.454, 4.217, 14.069], [9.27, 2.859, 10.126], [10.264, 9.613, 10.622], [5.741, 9.962, 19.847], [3.147, 6.063, 6.847], [2.704, 4.893, 10.863], [7.966, 6.501, 6.103], [5.215, 8.148, 9.841], [6.396, 5.417, 10.815], [1.276, 1.715, 15.424], [3.481, 0.656, 8.266], [4.386, 3.104, 11.721], [1.668, 5.991, 7.537], [5.064, 4.174, 14.351], [1.436, 3.488, 6.238], [2.762, 9.737, 14.782], [3.549, 10.139, 16.193], [7.749, 8.847, 8.797], [1.666, 3.829, 17.111], [4.898, 0.786, 10.269], [0.744, 6.488, 11.506], [9.06, 3.06, 6.583], [9.16, 4.525, 7.228], [2.323, 1.757, 8.454], [8.214, 2.903, 11.448], [6.349, 3.959, 15.293], [2.041, 6.33, 10.61], [2.502, 4.258, 5.224], [5.231, 5.897, 5.447], [8.438, 7.568, 9.546], [7.086, 1.782, 11.533], [0.892, 1.212, 8.976], [1.892, 6.64, 9.016], [4.816, 7.774, 11.385], [8.603, 2.304, 14.35], [6.396, 6.218, 6.59], [5.742, 7.934, 15.961], [6.425, 4.864, 7.528], [9.197, 1.808, 7.617], [7.013, 2.582, 14.619], [5.918, 7.503, 7.446], [6.14, 3.351, 6.951], [2.119, 2.193, 6.902], [5.834, 2.175, 8.02], [3.116, 2.912, 9.308], [3.899, 4.96, 5.874], [4.639, 9.189, 12.089], [10.445, 3.09, 5.643], [4.702, 3.563, 6.202], [0.03, 9.013, 15.004], [1.8, 7.424, 14.166], [9.092, 2.78, 12.843], [8.897, 0.72, 14.555], [9.842, 5.839, 14.513], [3.865, 3.855, 10.434], [3.936, 1.152, 16.493], [9.421, 0.334, 9.942], [7.493, 2.953, 6.068], [3.527, 1.628, 13.896], [5.197, 4.723, 9.936], [9.317, 8.242, 10.712], [2.585, 0.801, 11.655], [9.209, 6.753, 8.434], [0.376, 6.528, 6.616], [5.028, 0.92, 8.685], [7.311, 6.536, 10.071], [9.854, 1.72, 9.099], [5.696, 10.062, 8.185], [9.309, 6.097, 6.986], [1.32, 4.409, 7.597], [9.098, 4.909, 15.617], [7.312, 10.146, 22.958], [9.323, 5.177, 17.162], [2.058, 2.411, 24.723], [5.562, 3.782, 23.248], [7.302, 3.846, 19.079], [1.112, 7.167, 16.674], [3.814, 6.366, 24.351], [2.532, 6.139, 21.045], [2.062, 3.781, 23.25], [9.251, 10.116, 19.405], [9.061, 9.032, 23.251], [3.356, 5.615, 16.097], [5.565, 5.22, 24.774], [7.182, 2.551, 20.6], [0.674, 7.188, 20.534], [7.31, 7.62, 22.766], [0.314, 6.367, 24.351], [0.309, 7.619, 22.766], [9.062, 7.662, 24.724], [5.335, 6.346, 20.224], [1.988, 9.832, 19.117], [5.564, 10.471, 24.774], [9.164, 4.959, 19.184], [0.554, 0.378, 20.276], [9.272, 6.401, 20.741], [9.076, 3.665, 21.116], [2.059, 7.661, 24.726], [5.766, 3.875, 16.795], [2.061, 9.031, 23.252], [7.314, 6.367, 24.35], [3.807, 7.619, 22.767], [5.467, 3.694, 21.144], [0.312, 1.118, 24.348], [0.312, 10.145, 22.96], [0.192, 2.308, 20.63], [1.064, 9.211, 9.732], [8.734, 1.257, 20.413], [8.306, 8.644, 13.274], [0.308, 2.369, 22.764], [5.669, 8.863, 21.139], [3.847, 4.776, 18.728], [5.921, 5.313, 18.339], [7.492, 7.533, 20.579], [9.062, 10.47, 24.774], [3.805, 2.369, 22.765], [3.846, 7.704, 20.536], [0.314, 4.896, 22.961], [2.063, 10.47, 24.775], [1.991, 3.41, 21.036], [5.559, 2.412, 24.72], [9.68, 0.53, 17.697], [3.638, 4.482, 20.67], [2.065, 5.219, 24.776], [3.812, 1.118, 24.349], [9.059, 2.412, 24.72], [3.812, 4.895, 22.961], [5.56, 7.662, 24.722], [9.062, 3.783, 23.248], [4.194, 9.622, 19.372], [7.313, 1.118, 24.347], [3.811, 10.145, 22.961], [2.108, 8.822, 21.077], [10.201, 3.123, 18.868], [5.561, 9.033, 23.25], [2.169, 5.742, 17.736], [7.308, 2.371, 22.764], [1.869, 1.242, 18.395], [0.463, 2.033, 17.314], [9.063, 5.221, 24.774], [8.911, 8.894, 21.114], [7.313, 4.898, 22.958], [5.979, 1.009, 20.115], [2.967, 9.782, 10.452], [4.817, 9.187, 16.411], [7.519, 5.066, 15.203], [7.129, 9.275, 19.22], [2.271, 9.5, 17.06], [1.463, 8.407, 15.601], [1.531, 0.763, 13.623], [5.144, 7.286, 14.6], [7.464, 4.38, 11.428], [2.697, 7.481, 18.894], [7.604, 6.362, 18.949], [7.243, 8.644, 15.753], [5.559, 6.407, 11.882], [0.26, 8.646, 19.123], [3.193, 7.386, 11.188], [3.276, 3.1, 15.75], [0.635, 5.677, 19.169], [7.79, 9.715, 14.455], [9.426, 3.249, 15.42], [0.312, 9.735, 12.155], [10.216, 7.432, 13.174], [5.76, 6.841, 17.136], [5.143, 1.287, 12.488], [3.633, 5.876, 14.005], [6.404, 10.362, 13.898]]}, "structure_after_r2SCAN": {"cell_angstrom": [10.5, 10.5, 30.0], "elements": "Si O O Si Si O O O O Si O O O Si O Si O Si O O O O Si O Si Si Si Si O O Si O O O Si Si Si Si O O O O Si O O O Si O O O O O O O O Si O O O O O O O O O Si O Si O Si O Si O O O Hf O O Hf O Hf Hf Hf O O Hf Hf O Hf O O O Hf O Hf O O O O O Hf Hf O O Hf O Hf O O O O O O Hf Hf O O Hf O O O O O Hf O Hf O O O Hf O Hf O O O Hf Hf O O Hf O O O O Ce O O O O V Ce O O O O O O O O Ce O V O O Ce O Ce Ce O", "tags": "0111101011101010110111000111001100110100100001010011111111011110001000012122112121212112222112111121222122111121111221221211222222122112121121211111111111111111111111111", "positions_angstrom": [[6.169, 8.598, 8.606], [2.446, 4.217, 14.124], [9.271, 2.862, 10.117], [10.24, 9.616, 10.669], [5.718, 9.954, 19.883], [3.147, 6.063, 6.847], [2.67, 4.881, 10.84], [7.966, 6.501, 6.103], [5.216, 8.152, 9.838], [6.382, 5.415, 10.798], [1.264, 1.714, 15.467], [3.481, 0.656, 8.266], [4.373, 3.111, 11.72], [1.668, 5.991, 7.537], [5.05, 4.214, 14.341], [1.436, 3.488, 6.238], [2.811, 9.725, 14.808], [3.594, 10.132, 16.232], [7.749, 8.847, 8.797], [1.662, 3.837, 17.149], [4.9, 0.794, 10.267], [0.752, 6.529, 11.518], [9.06, 3.06, 6.583], [9.16, 4.525, 7.228], [2.323, 1.757, 8.454], [8.212, 2.901, 11.437], [6.329, 3.992, 15.281], [2.034, 6.334, 10.616], [2.502, 4.258, 5.224], [5.231, 5.897, 5.447], [8.434, 7.568, 9.549], [7.092, 1.776, 11.53], [0.892, 1.212, 8.976], [1.892, 6.64, 9.016], [4.823, 7.77, 11.386], [8.586, 2.34, 14.345], [6.396, 6.218, 6.59], [5.758, 7.918, 15.993], [6.425, 4.864, 7.528], [9.197, 1.808, 7.617], [6.994, 2.611, 14.603], [5.918, 7.503, 7.446], [6.14, 3.351, 6.951], [2.119, 2.193, 6.902], [5.834, 2.175, 8.02], [3.12, 2.911, 9.297], [3.899, 4.96, 5.874], [4.648, 9.185, 12.086], [10.445, 3.09, 5.643], [4.702, 3.563, 6.202], [0.054, 9.107, 15.076], [1.777, 7.491, 14.146], [9.078, 2.805, 12.833], [8.878, 0.756, 14.564], [9.854, 5.891, 14.578], [3.85, 3.857, 10.436], [3.972, 1.149, 16.468], [9.422, 0.334, 9.95], [7.493, 2.953, 6.068], [3.536, 1.612, 13.881], [5.168, 4.739, 9.92], [9.299, 8.241, 10.722], [2.538, 0.73, 11.65], [9.209, 6.753, 8.434], [0.376, 6.528, 6.616], [5.028, 0.92, 8.685], [7.304, 6.525, 10.044], [9.854, 1.72, 9.099], [5.696, 10.062, 8.185], [9.309, 6.097, 6.986], [1.32, 4.409, 7.597], [9.074, 4.932, 15.642], [7.277, 10.132, 22.999], [9.267, 5.178, 17.19], [2.023, 2.396, 24.765], [5.527, 3.768, 23.29], [7.272, 3.822, 19.092], [1.106, 7.181, 16.665], [3.779, 6.351, 24.392], [2.489, 6.141, 21.054], [2.027, 3.766, 23.292], [9.235, 10.123, 19.443], [9.026, 9.018, 23.292], [3.337, 5.639, 16.145], [5.53, 5.206, 24.816], [7.15, 2.55, 20.642], [0.622, 7.202, 20.594], [7.275, 7.606, 22.808], [0.279, 6.353, 24.392], [0.274, 7.605, 22.808], [9.027, 7.647, 24.765], [5.277, 6.321, 20.259], [1.969, 9.828, 19.167], [5.529, 10.456, 24.815], [9.139, 4.954, 19.236], [0.542, 0.39, 20.299], [9.24, 6.384, 20.792], [9.029, 3.668, 21.143], [2.024, 7.646, 24.767], [5.738, 3.892, 16.779], [2.026, 9.017, 23.294], [7.279, 6.353, 24.391], [3.772, 7.605, 22.809], [5.44, 3.683, 21.174], [0.277, 1.103, 24.39], [0.277, 10.13, 23.002], [0.152, 2.304, 20.7], [1.065, 9.225, 9.8], [8.718, 1.256, 20.453], [8.329, 8.701, 13.314], [0.273, 2.354, 22.806], [5.643, 8.856, 21.172], [3.818, 4.748, 18.76], [5.899, 5.291, 18.392], [7.473, 7.529, 20.64], [9.027, 10.456, 24.816], [3.77, 2.354, 22.806], [3.822, 7.699, 20.586], [0.279, 4.882, 23.002], [2.028, 10.455, 24.816], [1.951, 3.412, 21.07], [5.524, 2.398, 24.761], [9.663, 0.55, 17.737], [3.605, 4.471, 20.718], [2.03, 5.205, 24.817], [3.777, 1.104, 24.39], [9.024, 2.398, 24.761], [3.777, 4.881, 23.002], [5.525, 7.647, 24.764], [9.027, 3.768, 23.29], [4.172, 9.619, 19.406], [7.278, 1.104, 24.388], [3.776, 10.13, 23.002], [2.076, 8.816, 21.107], [10.213, 3.133, 18.924], [5.526, 9.018, 23.291], [2.16, 5.774, 17.809], [7.272, 2.357, 22.805], [1.895, 1.219, 18.386], [0.468, 2.031, 17.391], [9.028, 5.206, 24.816], [8.916, 8.87, 21.139], [7.278, 4.883, 23.0], [5.958, 1.0, 20.158], [2.999, 9.774, 10.434], [4.846, 9.168, 16.484], [7.51, 5.09, 15.175], [7.114, 9.276, 19.266], [2.295, 9.492, 17.078], [1.472, 8.451, 15.653], [1.548, 0.774, 13.702], [5.162, 7.321, 14.612], [7.443, 4.367, 11.394], [2.7, 7.486, 18.906], [7.56, 6.344, 19.023], [7.263, 8.655, 15.783], [5.578, 6.415, 11.875], [0.25, 8.65, 19.154], [3.206, 7.377, 11.174], [3.298, 3.172, 15.842], [0.591, 5.722, 19.178], [7.779, 9.747, 14.505], [9.412, 3.289, 15.397], [0.24, 9.748, 12.209], [10.243, 7.477, 13.241], [5.795, 6.805, 17.143], [5.153, 1.297, 12.518], [3.589, 5.915, 14.046], [6.381, 10.386, 13.962]]}, "run_times": ["melt and quench of 2 cells with the learned potential PET-MAD, 64 runs (169 atoms): 2,076 to 7,426 s each on 4 vCPUs (AMD EPYC, Intel Xeon).", "r²SCAN relaxation, 126 runs (169 atoms): 527 to 4,284 s each on 16 vCPUs (AMD EPYC, Intel Xeon).", "HSE06 single point, 4 runs (169 atoms): 1,064 to 1,341 s each on 16 vCPUs (AMD EPYC, Intel Xeon).", "r²SCAN relaxation, with no result as it passed its time limit: 21,604 s on 16 vCPUs (Intel Xeon)."]}